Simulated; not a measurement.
{"about": "The threshold displacement energy is the least kinetic energy that one atom of a crystal has to be given for a defect to be left behind. It decides which ions and electrons damage the crystal in plasma etching, ion implantation and electron microscopy, and it depends strongly on the direction of the kick.", "case": "Si, bonded to 4 Si, in Si (diamond structure), kicked in one direction (about 3° off [−2 −1 −1], 59° from pointing at a bonded neighbour)", "series": ["Displacing Si, bonded to 4 Si, in Si (diamond structure), as the kick's direction (indexed in cubic axes) changes", "Displacing an atom A, bonded to 4 A, in crystals A of the diamond structure, with the kick's direction fixed (about 3° off [−2 −1 −1], 59° from pointing at a bonded neighbour), as the crystal changes"], "method": "Born–Oppenheimer molecular dynamics in r²SCAN, in VASP (plane waves to 300 eV, the PAW files Si, one mean-value k-point, no spin, and Gaussian smearing of 0.1 eV), in a cell of 144 atoms at the lattice constants of r²SCAN. One atom of the relaxed crystal is given the kick, and our own velocity Verlet integrator moves the atoms on VASP's forces. Friction on the half of the atoms that lie farthest from the kick stands in for the rest of the crystal. A trajectory ends once every atom is back on a site of its own element, though not necessarily its first one, or once the damage has stopped changing. In this crystal the damage was watched for twice as long as in others, and wasn't relaxed, so it's read from the last, warm frame. Its thresholds may therefore be too low. In a test with a classical potential, 2 of the 18 vacancies that this rule found healed when they were relaxed, and one became a bond defect. In this crystal's own trajectories, some damage healed only after 0.6 to 1.2 ps, but all 16 of the thresholds' pairs that were followed to about 3 ps lasted. The kick is raised in strides of 20%, or more while no atom gets far, and the first stride that leaves damage is halved. Where an atom first went over 1.8 bonds and came back, at under two thirds of the threshold, the kicks 9.5% on either side are tried too.", "limits": "The nuclei are classical and start at rest, with no thermal or zero-point motion, which would blur the threshold. The electrons stay in their lowest state without spin, so excited states and doping play no part. The cell as a whole is neutral, though a vacancy and an interstitial in it can take opposite charges. Damage counts as lasting if it's still there at the end, however small the barrier to its healing, so much of it may not survive at room temperature. A stronger kick doesn't always leave more damage, and a narrow window of damage can be missed between the kicks that were tried, or below them.", "tests_of_the_method": "The cell's size, the friction and the rules for ending a trajectory were tested without DFT, on 180 thresholds in eight classical models of Si, diamond, SiC, GaN, CdTe, quartz and MgO, against longer runs in cells of about 4,000 atoms with no friction, and with the damage relaxed in both. Of the thresholds for any damage, 60% were the same and 86% within 20%, but 8% differed by over a factor of 1.5, and those for a vacancy and an interstitial did about as well. In the same models a search in steps of 9.5% found a lower window of damage in a tenth of the cases, a median 30% lower. The PAW files' errors at short range are from two free atoms' energy in r²SCAN, in VASP at 400 eV, less that with all electrons, in PySCF. Of 24 relaxed vacancy–interstitial pairs that were drawn at random (in Al2O3, AlN, GaAs, Ge, MgO, Si3N4, SiC, SiGe, SiO2), and run for 0.5 ps at about 250 K, 24 lasted. ", "lab_check": "In tetrahedral semiconductors this method passed its check against measurements. It sets r²SCAN's least threshold for a vacancy and an interstitial, over 10 to 16 directions, against one study's least threshold for each atom, as measured by irradiation with electrons: Si in Si, 10.4 against 12.9 eV (−19%, Loferski and Rappaport, Phys. Rev. 111, 432 (1958)); Ge in Ge, 9.52 against 14.5 eV (−34%, Loferski and Rappaport, Phys. Rev. 111, 432 (1958)); C in diamond, 31.1 against 35 eV (−11%, Phys. Rev. B 14, 3690 (1976)); C in SiC (3C), 18 against 21 eV (−14%, Limoge, C. R. Physique 9, 370 (2008)); As in GaAs, 10.4 against 10 eV (+4%, Barry et al., IEEE Trans. Nucl. Sci. 37, 1726 (1990)); P in InP, 10.4 against 8 eV (+30%, Massarani and Bourgoin, Phys. Rev. B 34, 2470 (1986)); Ga in GaN, 23.7 against 19 eV (+25%, IEEE Trans. Nucl. Sci. (2002)). The median error is 19%, against a pass mark of 25%. Of the 13 pairs whose measured values differ by a factor of 1.5 or more, 11 are in the right order, against a mark of 80%, and the error in their log ratios is 32% of those ratios' size, against a mark of 50%. Our rule for an empty site was changed after InP's first results had been seen. That is 7 of the 14 atoms that were planned, and the rest were left out for their cost and their little use in chips. Indium in InP wasn't among them, as its two measurements disagree (3 to 4 eV, and 6.7), but our 10.4 eV is at least 55% over both, and with 6.7 the pairs' order would just miss its mark. Our damage may be among any element and has to last only a picosecond or less, whereas a measurement is put down to one element, and sees only defects that last far longer.", "crystal_in_r²SCAN": {"name": "Si (diamond structure)", "axes_in_which_directions_are_indexed_Å": {"a": [5.44, 0.0, 0.0], "b": [0.0, 5.44, 0.0], "c": [0.0, 0.0, 5.44]}, "volume_per_atom_Å³": 20.12, "masses_Da": {"Si": 28.08}, "shortest_distance_between_the_supercell's_images_Å": 15.9, "the_struck_atom's_bonds_Å": {"Si": [2.36, 2.36, 2.36, 2.36]}, "the_struck_atom's_Bader_charge": 0.0, "mean_Bader_charges": {"Si": 0.0}}, "direction": {"name": "about 3° off [−2 −1 −1], 59° from pointing at a bonded neighbour", "unit_vector": [-0.813, -0.447, -0.373], "atoms_near_its_line": [{"element": "Si", "ahead_Å": 1.01, "aside_Å": 2.13}, {"element": "Si", "ahead_Å": 1.21, "aside_Å": 2.02}, {"element": "Si", "ahead_Å": 3.23, "aside_Å": 2.09}, {"element": "Si", "ahead_Å": 3.43, "aside_Å": 1.75}, {"element": "Si", "ahead_Å": 4.43, "aside_Å": 0.84}]}, "threshold_displacement_energy_in_r²SCAN": {"for_any_lasting_damage": {"eV": 11.4, "between_eV": [10.9, 11.9]}, "for_a_vacancy_and_an_interstitial": {"eV": 11.4, "between_eV": [10.9, 11.9]}, "about": "Each is the middle of the two kicks that it lies between. The second needs an empty site: one that is left over when as many sites as possible are each given an atom of their own, within 0.8 of their shortest bond, or 0.65 for an atom of another element that has a nearer site. Since this crystal's frames are warm, the atom that started on a site also fills it from within a whole bond, if it's on no other site. The second is usually sought up to three times the first, or 153 eV. The first also counts switched bonds and swapped atoms. Either counts damage among any of the crystal's elements, and not only the struck one."}, "kicks_tried_in_r²SCAN": [{"kick_eV": 6.91, "outcome": "no damage: the crystal healed", "farthest_move_of_the_struck_atom_Å": 2.18, "most_kinetic_energy_of_another_atom_eV": 2.3, "fs": 178, "steps": 56, "drift_in_energy_as_percent_of_the_kick": 0.1}, {"kick_eV": 8.29, "outcome": "no damage: the crystal healed", "farthest_move_of_the_struck_atom_Å": 2.54, "most_kinetic_energy_of_another_atom_eV": 2.2, "fs": 196, "steps": 63, "drift_in_energy_as_percent_of_the_kick": 0.0}, {"kick_eV": 9.95, "outcome": "no damage: the crystal healed", "farthest_move_of_the_struck_atom_Å": 2.98, "most_kinetic_energy_of_another_atom_eV": 2.8, "fs": 340, "steps": 106, "drift_in_energy_as_percent_of_the_kick": -0.2}, {"kick_eV": 10.9, "outcome": "no damage: the crystal healed", "farthest_move_of_the_struck_atom_Å": 3.28, "most_kinetic_energy_of_another_atom_eV": 3.7, "fs": 376, "steps": 122, "drift_in_energy_as_percent_of_the_kick": 0.2}, {"kick_eV": 11.9, "outcome": "damage (empty sites: 1 Si; atoms between sites or sharing one: 1 Si)", "farthest_move_of_the_struck_atom_Å": 4.92, "most_kinetic_energy_of_another_atom_eV": 0.4, "fs": 588, "steps": 137, "drift_in_energy_as_percent_of_the_kick": 0.1}], "course_of_the_weakest_damaging_kick_in_r²SCAN": {"kick_eV": 11.9, "columns": ["fs", "the struck atom's distance from its site, Å", "its kinetic energy, eV", "the cell's potential energy, eV"], "rows": [[3.75, 0.34, 11.28, 0.63], [5.03, 0.45, 10.88, 1.02], [7.66, 0.67, 9.95, 1.91], [11.84, 1.0, 8.63, 3.08], [16.32, 1.34, 7.66, 3.82], [24.39, 1.89, 6.11, 5.22], [38.44, 2.64, 2.71, 8.29], [57.99, 3.2, 1.08, 9.22], [81.61, 3.56, 0.19, 10.53]], "highest_potential_energy": {"eV": 10.79, "as_percent_of_the_kick": 91, "fs": 106.5, "the_struck_atom's_distance_from_its_site_Å": 3.75}, "most_kinetic_energy_of_another_atom": {"element": "Si", "eV": 0.38, "fs": 185.9}, "closest_approaches_Å": {"Si–Si": 2.08}, "error_of_the_PAW_files_for_two_free_atoms_that_close_as_percent_of_the_kick": "No two atoms came within the range that was tested."}, "what_it_leaves_in_r²SCAN": {"kick_eV": 11.9, "the_struck_atom_ends": "between sites, 4.5 Å from its start", "empty_sites": [{"element": "Si", "from_the_struck_atom's_site_Å": 2.36}], "atoms_out_of_place": 1, "those_atoms": [{"atom": "the struck Si (number 0)", "moved_Å": 4.5, "nearest_site": "Si", "from_that_site_Å": 2.18, "from_the_nearest_empty_site_or_its_periodic_image_Å": 4.21, "neighbours_Å": [["Si", 2.35], ["Si", 2.41], ["Si", 2.5], ["Si", 2.54], ["Si", 2.69], ["Si", 2.71], ["Si", 2.72]]}], "atoms_that_took_a_like_atom's_site": 1}, "energies_by_method": {"about": "Single points in VASP, without spin, on the r²SCAN structures from the kick of 11.9 eV, each less the perfect cell's energy in the same method. They show how far the methods agree on the energies behind the threshold, and aren't thresholds themselves.", "potential_energy_of_its_highest_frame": {"r²SCAN": {"eV": 10.79}, "PBEsol": {"eV": 9.07, "percent_over_r²SCAN": -15.9}, "RPBE": {"eV": 9.67, "percent_over_r²SCAN": -10.4}, "HSE06": {"eV": 11.24, "percent_over_r²SCAN": 4.2}, "with_other_settings": {"r²SCAN on four k-points": {"eV": 10.74, "percent_over_r²SCAN": -0.5}}, "the_methods_agree_on_its_sign": true}}, "projectiles_from_r²SCAN's_threshold_for_any_damage": {"about": "The least energy with which each could hand a free atom of this element 11.4 eV, in one head-on collision. These aren't a real ion's thresholds: it loses energy on its way in and pushes on several atoms at once, but in a compound can hand on more by way of another element's atom.", "ions_eV": {"H": 85.2, "He": 26.1, "B": 14.2, "F": 11.8, "Ar": 11.8, "As": 14.4, "Xe": 19.6}, "electron_keV": 129.0}, "structures": {"about": "Lengths are in Å, positions are Cartesian, and atoms are counted from 0.", "primitive_cell": {"symbols": ["Si", "Si"], "cell": [[0.0, 2.72, 2.72], [2.72, 0.0, 2.72], [2.72, 2.72, 0.0]], "positions": [[4.0801, 4.0801, 4.0801], [0.0, 0.0, 0.0]]}, "struck_atom_of_the_primitive_cell": 0, "supercell_in_primitive_vectors": [[-5, 2, 2], [-2, 5, -1], [-1, -2, -2]], "struck_atom_of_the_supercell": {"number": 0, "starts_at": [12.24, -17.68, -4.08]}, "supercell_after_the_kick_of_11.9_eV": {"symbols": ["Si", "Si", "Si", "Si", "Si", "Si", "Si", "Si", "Si", "Si", "Si", "Si", "Si", "Si", "Si", "Si", "Si", "Si", "Si", "Si", "Si", "Si", "Si", "Si", "Si", "Si", "Si", "Si", "Si", "Si", "Si", "Si", "Si", "Si", "Si", "Si", "Si", "Si", "Si", "Si", "Si", "Si", "Si", "Si", "Si", "Si", "Si", "Si", "Si", "Si", "Si", "Si", "Si", "Si", "Si", "Si", "Si", "Si", "Si", "Si", "Si", "Si", "Si", "Si", "Si", "Si", "Si", "Si", "Si", "Si", "Si", "Si", "Si", "Si", "Si", "Si", "Si", "Si", "Si", "Si", "Si", "Si", "Si", "Si", "Si", "Si", "Si", "Si", "Si", "Si", "Si", "Si", "Si", "Si", "Si", "Si", "Si", "Si", "Si", "Si", "Si", "Si", "Si", "Si", "Si", "Si", "Si", "Si", "Si", "Si", "Si", "Si", "Si", "Si", "Si", "Si", "Si", "Si", "Si", "Si", "Si", "Si", "Si", "Si", "Si", "Si", "Si", "Si", "Si", "Si", "Si", "Si", "Si", "Si", "Si", "Si", "Si", "Si", "Si", "Si", "Si", "Si", "Si", "Si"], "cell": [[10.8802, -8.1601, -8.1601], [10.8802, -8.1601, 8.1601], [-10.8802, -8.1601, -8.1601]], "positions": [[9.83, -20.35, -6.78], [8.14, -21.7, -8.11], [17.73, -14.93, -1.33], [12.8, -17.96, -4.36], [6.82, -12.24, -9.48], [2.78, -16.37, -13.63], [9.55, -12.17, -6.83], [5.45, -16.3, -10.89], [9.7, -15.06, -4.13], [5.41, -19.0, -8.2], [12.28, -12.22, -4.08], [8.15, -16.3, -8.15], [12.3, -14.98, -1.38], [8.07, -18.92, -5.34], [14.99, -12.25, -1.37], [11.06, -16.55, -5.42], [17.69, -9.52, -1.37], [13.61, -13.64, -5.46], [17.69, -12.18, 1.39], [13.69, -16.39, -2.75], [20.35, -9.51, 1.39], [16.34, -13.62, -2.73], [4.16, -9.53, -9.5], [0.1, -13.74, -13.49], [6.82, -9.53, -6.79], [2.8, -13.58, -10.77], [9.53, -6.93, -6.79], [5.44, -10.94, -10.88], [6.84, -12.26, -4.07], [2.71, -16.35, -8.14], [9.5, -9.53, -3.99], [5.47, -13.61, -8.1], [12.37, -6.86, -3.99], [8.16, -10.85, -8.15], [9.49, -12.27, -1.36], [5.41, -16.27, -5.42], [12.21, -9.54, -1.35], [8.24, -13.61, -5.46], [15.0, -6.82, -1.29], [10.87, -10.85, -5.37], [12.23, -12.29, 1.31], [8.27, -16.36, -2.78], [14.95, -9.51, 1.4], [10.92, -13.58, -2.73], [17.7, -6.8, 1.41], [13.63, -10.88, -2.71], [17.59, -9.46, 4.13], [13.66, -13.62, -0.01], [1.4, -9.5, -6.8], [-2.72, -13.58, -10.9], [4.12, -6.79, -6.8], [0.22, -10.88, -11.1], [4.11, -9.54, -4.07], [0.0, -13.58, -8.13], [6.81, -6.81, -4.1], [2.74, -10.9, -8.17], [9.54, -4.07, -4.07], [5.49, -8.16, -8.15], [6.74, -9.54, -1.3], [2.71, -13.58, -5.44], [9.51, -6.77, -1.35], [5.48, -10.89, -5.44], [12.24, -4.07, -1.41], [8.14, -8.24, -5.4], [6.69, -12.24, 1.36], [2.71, -16.36, -2.76], [9.49, -9.52, 1.35], [5.49, -13.61, -2.7], [12.22, -6.82, 1.37], [8.14, -10.9, -2.66], [14.97, -4.07, 1.36], [10.87, -8.17, -2.68], [12.2, -9.56, 4.05], [8.13, -13.6, 0.01], [14.96, -6.76, 4.11], [10.84, -10.9, -0.01], [17.72, -6.83, 6.78], [13.6, -10.92, 2.7], [-1.38, -6.82, -6.84], [-5.45, -10.85, -10.83], [1.34, -6.8, -4.09], [-2.61, -10.85, -8.22], [4.09, -4.06, -4.05], [0.03, -8.16, -8.17], [1.49, -9.44, -1.41], [-2.73, -13.57, -5.44], [4.13, -6.72, -1.36], [-0.01, -10.82, -5.43], [6.85, -4.01, -1.37], [2.76, -8.15, -5.43], [9.71, -1.39, -1.48], [5.43, -5.47, -5.41], [3.8, -9.52, 1.58], [0.02, -13.62, -2.77], [6.79, -6.79, 1.38], [2.76, -10.93, -2.74], [9.54, -4.08, 1.4], [5.45, -8.14, -2.7], [6.75, -9.55, 4.07], [2.61, -13.62, -0.02], [9.49, -6.78, 4.08], [5.25, -10.84, 0.12], [12.22, -4.05, 4.07], [8.13, -8.15, 0.0], [12.23, -6.86, 6.74], [8.12, -10.9, 2.7], [14.97, -4.12, 6.81], [10.84, -8.16, 2.73], [-1.39, -4.09, -4.08], [-5.4, -8.13, -8.16], [-1.38, -6.8, -1.37], [-5.41, -10.88, -5.45], [1.36, -4.08, -1.38], [-2.74, -8.1, -5.44], [4.07, -1.32, -1.3], [-0.04, -5.46, -5.46], [1.33, -6.85, 1.37], [-2.76, -10.86, -2.78], [4.11, -4.08, 1.36], [0.0, -8.15, -2.73], [6.84, -1.34, 1.34], [2.72, -5.43, -2.74], [4.14, -6.81, 4.06], [0.08, -10.78, -0.12], [6.79, -4.09, 4.07], [2.78, -8.07, 0.03], [9.49, -1.31, 4.1], [5.51, -5.38, -0.01], [9.52, -4.06, 6.68], [5.4, -8.2, 2.68], [12.32, -3.96, 9.64], [8.14, -8.18, 5.42], [-1.38, -1.37, -1.36], [-5.63, -5.31, -5.39], [1.36, -1.38, 1.41], [-2.76, -5.43, -2.73], [4.08, 1.37, 1.33], [-0.03, -2.74, -2.72], [4.11, -1.37, 4.07], [-0.01, -5.43, 0.01], [6.73, 1.43, 4.05], [2.71, -2.73, 0.03], [3.8, 4.3, 4.1], [0.05, -0.09, -0.03]]}}, "run_times": ["r²SCAN relaxation of the crystal's own cell in VASP (2 atoms): 25 s on 16 vCPUs (AMD EPYC).", "r²SCAN relaxation in VASP (144 atoms): 186 s on 32 vCPUs (AMD EPYC).", "a leg of a r²SCAN trajectory in VASP, 5 runs (144 atoms): 1,471 to 3,120 s each on 32 vCPUs (AMD EPYC, Intel Xeon).", "single points in VASP (r²SCAN, PBEsol, RPBE), 2 runs (144 atoms): 142 to 143 s each on 32 vCPUs (AMD EPYC, Intel Xeon).", "single point in VASP (r²SCAN), 2 runs (144 atoms): 184 to 218 s each on 32 vCPUs (Intel Xeon).", "single points in VASP (r²SCAN, HSE06), 2 runs (144 atoms): 1,165 to 2,091 s each on 32 vCPUs (AMD EPYC, Intel Xeon).", "r²SCAN single point in VASP, with Bader's charges by critic2 (144 atoms): 74 s on 32 vCPUs (AMD EPYC)."]}